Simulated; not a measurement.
{"formula": "Cu5MoCl12", "space_group": "C2/m", "property": "relaxed structure and formation energy", "method": {"name": "r²SCAN+U+rVV10 (U = 3 eV on Cu and 2.7 eV on Mo)", "program": "dft", "known_error": "On oxides, oxysalts and halides of mono- and divalent Cu in our tests, each left out of the fit of its elements' energies, it missed measured formation enthalpies by 0.02 eV per atom on average. Its competing phases and elements may have used any of our builds. Put on one zero, their energies agreed within 0.13 meV per atom in nine of ten, but about one magnetic run in fifty ended in another state."}, "notes": ["The hull is built from a list of measured and predicted phases of these elements, in the same method. Most of those were relaxed by a learned potential and then loosely by DFT, which in a few left the potential's cell as it was.", "The energies of the metals with a U, and of O₂, F₂ and Cl₂, each have a shift that is fitted to measured formation enthalpies.", "The states at the Fermi level are averaged over about 0.1 eV.", "A label such as Cu1 counts that element's sites, in the structure's order.", "The formation energy is relative to Cu's fitted energy, Mo's fitted energy and Cl₂'s fitted energy.", "Our list of phases has no other structure of this formula, so none was compared.", "r²SCAN+U+rVV10 can choose the wrong magnetic order, or give one to a crystal that really has none."], "caution": "Some of these results are doubtful; see the notes after them.", "values": {"formation_energy_eV_per_atom": -0.858, "energy_above_hull_meV_per_atom": 15, "band_gap_eV": 0.0, "states_at_fermi_level_per_eV_per_atom": 0.32, "unenhanced_sommerfeld_coefficient_mJ_per_K2_per_mol_of_atoms": 0.75, "density_g_per_cm3": 3.66, "volume_Å3_per_atom": 21.17, "magnetic_order": "antiferromagnetic", "kind_of_order_is_decided_in_this_method": false, "net_moment_μB_per_formula_unit": 0.0, "dimensions_of_bonding": 2, "is_polar": false, "nearest_neighbours_Å": {"Cu–Cl": 2.3, "Mo–Cl": 2.45}, "neighbours": {"Cu1, Cu2 and Cu3": "6 Cl (4 at 2.30 to 2.40 and 2 at 2.75 to 2.82 Å) [CuCl₆ octahedron, uneven bonds, angles 83 to 97°]", "Mo": "6 Cl (4 at 2.45 and 2 at 2.49 Å) [MoCl₆ octahedron]", "Cl1": "2 Cu at 2.40 Å and 1 Mo at 2.49 Å", "Cl2 and Cl3": "3 Cu (2 at 2.30 to 2.31 and 1 at 2.82 Å, the nearest two 94 to 95° apart)", "Cl4": "2 Cu at 2.35 and 2.75 Å and 1 Mo at 2.45 Å"}, "shortest_distances_of_other_pairs_Å": {"Cu–Mo": 3.34, "Cu–Cu": 3.38}, "lowest_mixture_of_other_formulas": [{"formula": "CuCl2", "space_group": "C2/m", "share_of_atoms": 0.667, "formation_energy_eV_per_atom": -0.754, "structure_is_from": "the Materials Project"}, {"formula": "MoCl3", "space_group": "C2/m", "share_of_atoms": 0.222, "formation_energy_eV_per_atom": -1.308, "structure_is_from": "the Materials Project"}, {"formula": "CuCl", "space_group": "F-43m", "share_of_atoms": 0.111, "formation_energy_eV_per_atom": -0.718, "structure_is_from": "the Materials Project"}], "energy_above_that_mixture_meV_per_atom": 15}, "structure": {"cell": {"a": 6.525, "b": 10.152, "c": 11.545, "beta": 94.8}, "sites": [["Cu", "2a", 0, 0, 0], ["Cu", "4g", 0, 0.3331, 0], ["Cu", "4h", 0, 0.171, 0.5], ["Mo", "2d", 0, 0.5, 0.5], ["Cl", "4i", 0.1523, 0, 0.3922], ["Cl", "4i", 0.3963, 0, 0.1174], ["Cl", "8j", 0.1029, 0.1662, 0.8822], ["Cl", "8j", 0.1236, 0.3286, 0.3742]], "relaxed_in": "r²SCAN+U+rVV10 (U = 3 eV on Cu and 2.7 eV on Mo)", "before_relaxation": {"source": "a calculated one from the Alexandria database", "space_group": "P-1", "cell": {"a": 6.057, "b": 6.798, "c": 12.864, "alpha": 91.82, "beta": 96.6, "gamma": 100.75}, "sites": [["Cu", "1a", 0, 0, 0], ["Cu", "2i", 0.1234, 0.6899, 0.4828], ["Cu", "2i", 0.3366, 0.6696, 0.9994], ["Mo", "1h", 0.5, 0.5, 0.5], ["Cl", "2i", 0.0437, 0.7434, 0.8909], ["Cl", "2i", 0.2096, 0.2122, 0.5305], ["Cl", "2i", 0.2624, 0.5801, 0.3469], ["Cl", "2i", 0.2982, 0.9313, 0.1074], ["Cl", "2i", 0.3614, 0.7083, 0.6267], ["Cl", "2i", 0.367, 0.402, 0.8936]]}}, "notes_on_the_results": {"notes": ["DFT reaches this structure both by itself and after a learned potential has taken the relaxation's first steps. No distortion of lower symmetry was looked for, except any that an order of spins or orbitals brings, so the crystal may be unstable against one.", "The crystal's relaxation began in space group P-1 with 18 atoms in the primitive cell, and ended within 0.03 Å of the higher symmetry of space group C2/m.", "Through their 6 Cl, Cu1 and Cu2 each share edges with 6 Cu. Through its 6 Cl, Cu3 shares edges with 3 Cu and 3 Mo. Through its 6 Cl, Mo shares edges with 6 Cu.", "The strongest bonds, judged by their lengths, form layers, and the shortest contact between those is Cl–Cl at 3.58 Å.", "The magnetic order is undecided, since the lowest states are too close to rank with confidence.", "Occupations of the d shells' natural orbitals, out of 1 for each spin, with U = 3 eV on Cu and 2.7 eV on Mo: Cu1, majority 1.00 × 3, 0.99 × 2 and minority 1.00 × 3, 0.99, 0.45; Cu3, majority 1.00 × 3, 0.99 × 2 and minority 1.00 × 3, 0.99, 0.70; Cu2, majority 1.00 × 3, 0.99 × 2 and minority 1.00 × 3, 0.99, 0.47; Mo, majority 0.99, 0.98 × 2, 0.37, 0.35 and minority 0.31, 0.28, 0.10, 0.09 × 2.", "The electrons with a U may settle in several states, and this is the lowest that a search found in this cell.", "Any gap is under 0.05 eV. Its Fermi level lies about 0.2 eV above a gap of about 0.8 eV, with 2 electrons between them for every 36 atoms.", "The crystal comes out as a metal with its U, which suits insulators: a U favours moments, and an order of charges or orbitals that would open a gap can be missed."]}, "run_times": {"relaxation_and_ground_state": ["The learned potential PET-MAD, first guess at the structure, which DFT may not use (18 atoms): 20 s on 4 vCPUs (Intel Xeon).", "r²SCAN+U+rVV10 single point, 44 runs: from 7 s (18 atoms, 24 k-points, spin-polarised) to 57 s (36 atoms, 36 k-points, spin-polarised, light settings) on 16 vCPUs, summing to 21 min.", "r²SCAN+U+rVV10 search for the lowest filling of the orbitals, 2 runs (18 atoms, spin-polarised, light settings): 2.7 min (9 k-points) and 3.1 min (6 k-points) on 4 vCPUs (Intel Xeon).", "r²SCAN+U+rVV10 search for the lowest filling of the orbitals (36 atoms, 4 k-points, spin-polarised, light settings): 44 s on 16 vCPUs (Intel Xeon).", "r²SCAN+U+rVV10 relaxation, 11 runs (spin-polarised): from 18 s (18 atoms, 50 k-points, 2 steps) to 8.8 min (36 atoms, 300 k-points, 2 steps) on 16 vCPUs, summing to 31 min.", "r²SCAN+U+rVV10 single point, 22 runs (spin-polarised, light settings): from 37 s (18 atoms, 60 k-points) to 4.4 min (72 atoms, 20 k-points) on 16 vCPUs, summing to 38 min.", "r²SCAN+U+rVV10 single point with band energies (36 atoms, 300 k-points, bands at 176 k-points, spin-polarised): 13 min on 16 vCPUs (Intel Xeon).", "Together these used 28 vCPU-hours."]}}